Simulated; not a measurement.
{"formula": "NH4TiOF3", "space_group": "Pma2", "property": "relaxed structure and formation energy", "method": {"name": "r²SCAN+rVV10", "program": "dft", "known_error": "On layered crystals in our tests, it missed measured formation enthalpies by 0.08 eV per atom and volumes by 1.9% on average. Its competing phases and elements may have used any of our builds. Put on one zero, their energies agreed within 0.13 meV per atom in nine of ten, but about one magnetic run in fifty ended in another state."}, "notes": ["A learned potential took the relaxation's first steps, and DFT finished it. No distortion of lower symmetry was looked for, except any that an order of spins or orbitals brings, so the crystal may be unstable against one.", "The hull is built from a list of measured and predicted phases of these elements, in the same method. Most of those were relaxed by a learned potential and then loosely by DFT, which in a few left the potential's cell as it was.", "In our tests the cohesive energies of 22 transition metals missed by 0.4 eV per atom on average, and a compound carries its elements' errors in proportion.", "The formation energy leaves out zero-point energy, which matters with so much hydrogen, and in our tests those of compounds rich in N–H bonds lay 0.06 to 0.19 eV per atom below their measured enthalpies.", "A label such as H1 counts that element's sites, in the structure's order.", "Our list of phases has no other structure of this formula, so none was compared.", "In a wide-gap oxide of Ti, V, Nb, Ta, Mo or W, the gap in r²SCAN+rVV10 is typically 0 to 15% below the measured edge of absorption, by our tests."], "structure": {"cell": {"a": 7.245, "b": 6.237, "c": 3.904}, "sites": [["N", "2c", 0.25, 0.4238, 0], ["H", "2c", 0.25, 0.291, 0.1622], ["H", "2c", 0.25, 0.5604, 0.1455], ["H", "4d", 0.1369, 0.4195, 0.8425], ["Ti", "2a", 0, 0, 0.4992], ["O", "2c", 0.25, 0.07, 0.4602], ["F", "2a", 0, 0, 0.9923], ["F", "4d", 0.0534, 0.705, 0.52]], "relaxed_in": "r²SCAN+rVV10", "before_relaxation": {"source": "a calculated one from the Open Quantum Materials Database", "space_group": "Pma2", "cell": {"a": 7.19, "b": 6.051, "c": 3.871}, "sites": [["N", "2c", 0.25, 0.4327, 0], ["H", "2c", 0.25, 0.2945, 0.1665], ["H", "2c", 0.25, 0.5735, 0.1494], ["H", "4d", 0.1357, 0.4295, 0.8394], ["Ti", "2a", 0, 0, 0.5002], ["O", "2c", 0.25, 0.0833, 0.458], ["F", "2a", 0, 0, 0.9944], ["F", "4d", 0.0619, 0.6969, 0.5195]]}}, "values": {"formation_energy_eV_per_atom": -2.017, "energy_above_hull_meV_per_atom": 44, "cohesive_energy_eV_per_atom": 4.47, "band_gap_eV": 3.41, "gap_is_direct": false, "least_direct_gap_eV": 3.42, "density_g_per_cm3": 2.61, "volume_Å3_per_atom": 8.82, "magnetic_order": "none", "dimensions_of_bonding": 2, "is_polar": true, "nearest_neighbours_Å": {"N–H": 1.02, "H–O": 1.8, "Ti–O": 1.87, "Ti–F": 1.88}, "neighbours": {"N": "4 H (3 at 1.02 and 1 at 1.04 Å)", "H1": "1 N at 1.04 Å, facing 1 O at 1.80 Å (N–H···O 177°)", "H2": "1 N at 1.02 Å, facing 2 F at 2.23 Å (N–H···F 134°)", "H3": "1 N at 1.02 Å, facing 1 F at 2.02 Å (N–H···F 158°)", "Ti": "2 O at 1.87 Å and 4 F (2 at 1.88, 1 at 1.93 and 1 at 1.98 Å) [TiO₂F₄ octahedron, angles 85 to 95°]", "O": "1 H at 1.80 Å (bonded to another atom) and 2 Ti at 1.87 Å (Ti–O–Ti 151°)", "F1": "2 Ti at 1.93 and 1.98 Å (180° apart)", "F2": "1 Ti at 1.88 Å"}, "shortest_distances_of_other_pairs_Å": {"Ti–Ti": 3.62}, "lowest_mixture_of_other_formulas": [{"formula": "(NH4)2TiF6", "space_group": "P-3m1", "share_of_atoms": 0.85, "formation_energy_eV_per_atom": -1.829, "structure_is_from": "the Materials Project"}, {"formula": "TiO2", "space_group": "Pbcn", "share_of_atoms": 0.15, "formation_energy_eV_per_atom": -3.38, "structure_is_from": "the Materials Project"}], "energy_above_that_mixture_meV_per_atom": 44}, "notes_on_the_results": {"notes": ["Through its 2 O and 4 F, Ti shares corners with 4 Ti (Ti–O/F–Ti 151 to 180°). That count leaves out N.", "The strongest bonds, judged by their lengths, form layers and separate NH₄ groups, and the shortest contact between those is H–O at 1.80 Å. Between atoms other than H it is F–F at 2.67 Å.", "The formation energy is relative to N₂ molecules, H₂ molecules, ω-Ti (lower in r²SCAN+rVV10 than its usual form), O₂ molecules and F₂ molecules.", "The TiO₂ in the mixture lies 9 meV per atom below its usual form, which is in space group P4_2/mnm (COD 9001681).", "No moments survive from a start with parallel spins.", "The band gap is indirect, from a point near k = (0.11, 0.5, 0.02) to Γ. The least direct gap lies at a point near k = (0.08, 0.5, 0). Here k is in the reciprocal axes of the conventional cell."]}, "run_times": {"relaxation_and_ground_state": ["r²SCAN+rVV10 single point (20 atoms, 54 k-points, spin-polarised): 18 s on 4 vCPUs (AMD EPYC).", "r²SCAN+rVV10 relaxation, 2 runs (20 atoms): 10 s (224 k-points, 2 steps) and 19 s (54 k-points, 9 steps) on 16 vCPUs (Intel Xeon).", "r²SCAN+rVV10 single point with band energies (20 atoms, 54 k-points, bands at 88 k-points): 10 s on 16 vCPUs (AMD EPYC).", "r²SCAN+rVV10 single point with band energies, 2 runs (20 atoms, 54 k-points, bands at 27 k-points): 13 to 14 s each on 4 vCPUs (AMD EPYC).", "Together these used 13 vCPU-minutes."]}}